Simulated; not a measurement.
{"formula": "K2CuBr3", "space_group": "Pnma", "property": "relaxed structure and formation energy", "method": {"name": "r²SCAN+rVV10", "program": "dft", "known_error": "On compounds with a large volume per atom in our tests, it missed measured formation enthalpies by 0.06 eV per atom and volumes by 1.7% on average. Its competing phases and elements may have used any of our builds. Put on one zero, their energies agreed within 0.13 meV per atom in nine of ten, but about one magnetic run in fifty ended in another state."}, "notes": ["A learned potential took the relaxation's first steps, and DFT finished it. No distortion of lower symmetry was looked for, except any that an order of spins or orbitals brings, so the crystal may be unstable against one.", "The hull is built from a list of measured and predicted phases of these elements, in the same method. Most of those were relaxed by a learned potential and then loosely by DFT, which in a few left the potential's cell as it was.", "In our tests the cohesive energies of 22 transition metals missed by 0.4 eV per atom on average, and a compound carries its elements' errors in proportion.", "A label such as K1 counts that element's sites, in the structure's order.", "The formation energy is relative to bcc K, fcc Cu and solid Br₂.", "Our list of phases has no other structure of this formula, so none was compared.", "r²SCAN binds monovalent Cu in halides too weakly against divalent Cu and the metal, by 0.3 to 0.5 eV for each Cu atom in our tests against measurement. So it makes the real CuCl, CuBr and CuI unstable, and halides with less Cu too stable.", "r²SCAN+rVV10 puts Cu's and Ag's filled d levels too high, so such a compound's gap is typically 1 to 2 eV too narrow, and can close."], "structure": {"cell": {"a": 12.457, "b": 4.255, "c": 13.088}, "sites": [["K", "4c", 0.0142, 0.25, 0.1773], ["K", "4c", 0.1772, 0.25, 0.5163], ["Cu", "4c", 0.2554, 0.25, 0.8036], ["Br", "4c", 0.131, 0.25, 0.948], ["Br", "4c", 0.2774, 0.25, 0.2093], ["Br", "4c", 0.4421, 0.25, 0.8624]], "relaxed_in": "r²SCAN+rVV10", "before_relaxation": {"source": "a calculated one from the Materials Project", "space_group": "Pnma", "cell": {"a": 12.62, "b": 4.311, "c": 13.221}, "sites": [["K", "4c", 0.0122, 0.25, 0.1778], ["K", "4c", 0.1766, 0.25, 0.516], ["Cu", "4c", 0.2545, 0.25, 0.8028], ["Br", "4c", 0.1326, 0.25, 0.9463], ["Br", "4c", 0.2752, 0.25, 0.2095], ["Br", "4c", 0.4398, 0.25, 0.8616]]}}, "values": {"formation_energy_eV_per_atom": -1.434, "energy_above_hull_meV_per_atom": 3, "cohesive_energy_eV_per_atom": 3.17, "band_gap_eV": 2.43, "gap_is_direct": true, "least_direct_gap_eV": 2.43, "density_g_per_cm3": 3.65, "volume_Å3_per_atom": 28.91, "magnetic_order": "none", "dimensions_of_bonding": 3, "is_polar": false, "nearest_neighbours_Å": {"Cu–Br": 2.44, "K–Br": 3.24}, "neighbours": {"K1": "7 Br at 3.24 to 3.33 Å", "K2": "7 Br at 3.29 to 3.35 Å", "Cu": "4 Br (1 at 2.44, 1 at 2.45 and 2 at 2.49 Å) [CuBr₄ tetrahedron, angles 106 to 117°]", "Br1": "1 Cu at 2.44 Å and 5 K (2 at 3.24, 2 at 3.32 and 1 at 3.33 Å)", "Br2": "2 Cu at 2.49 Å (117° apart) and 4 K (1 at 3.30, 1 at 3.31 and 2 at 3.35 Å)", "Br3": "1 Cu at 2.45 Å and 5 K (2 at 3.27, 2 at 3.29 and 1 at 3.33 Å)"}, "shortest_distances_of_other_pairs_Å": {"K–Cu": 3.6}, "lowest_mixture_of_other_formulas": [{"formula": "KBr", "space_group": "Fm-3m", "share_of_atoms": 0.667, "formation_energy_eV_per_atom": -1.979, "structure_is_from": "the Materials Project"}, {"formula": "Cu3Br4", "space_group": "P-43m", "share_of_atoms": 0.292, "formation_energy_eV_per_atom": -0.405, "structure_is_from": "OQMD"}, {"formula": "Cu", "share_of_atoms": 0.042}], "energy_above_that_mixture_meV_per_atom": 3}, "notes_on_the_results": {"notes": ["Through its 4 Br, Cu shares corners with 2 Cu (Cu–Br–Cu 117°). That count leaves out K.", "The relaxed crystal is itself among the listed phases, one from the Materials Project, and the Materials Project or the COD lists a sample in its space group.", "No moments survive from a start with parallel spins.", "The band gap is direct, at Γ."]}, "run_times": {"relaxation_and_ground_state": ["r²SCAN+rVV10 single point (24 atoms, 12 k-points, spin-polarised): 43 s on 4 vCPUs (AMD EPYC).", "r²SCAN+rVV10 single point (24 atoms, 81 k-points): 12 s on 16 vCPUs (AMD EPYC).", "r²SCAN+rVV10 relaxation (24 atoms, 12 k-points, 5 steps): 14 s on 16 vCPUs (AMD EPYC).", "r²SCAN+rVV10 single point with band energies (24 atoms, 12 k-points, bands at 54 k-points): 24 s on 16 vCPUs (AMD EPYC).", "r²SCAN+rVV10 single point with band energies (24 atoms, 12 k-points, bands at 4 k-points): 21 s on 4 vCPUs (AMD EPYC).", "Together these used 18 vCPU-minutes."]}}